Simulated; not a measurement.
{"formula": "V2OF4", "space_group": "C2/c", "property": "lattice thermal conductivity", "of": {"temperature_K": 300}, "method": {"name": "the phonons' Boltzmann equation with three-phonon, four-phonon and isotope scattering but none by spins, and wave-like tunnelling between branches, on forces from r²SCAN+U", "program": "The DFT code, phono3py 4.13 and FourPhonon 1.3, with our own scripts for the force constants", "known_error": "In our test of r²SCAN near 300 K on 44 crystals that are bonded in three dimensions, it lay typically 13% above single crystals' measured values and 50% above polycrystals', and one in ten was off by a factor of 2. None of those was a metal or a magnet, or held hydrogen."}, "notes": ["The crystal is taken as perfectly ordered, and any mixing of its elements on one kind of site, as in a solid solution, would usually lower the conductivity, and greatly if their masses differ widely.", "The conductivity is a mean over directions, for the perfect lattice as it is at 0 K, whether or not that survives to this temperature.", "The force constants were fitted to the forces in 50 randomly displaced supercells, with Born charges found by perturbation theory with PBEsol+U, on the crystal as relaxed in that, with a U of 2.4 eV on V.", "The strongest bonds set the cubic forces' share, which says little of a loosely held atom.", "The carriers' medians are weighted by the heat that each mode carries, and that of the free path needn't be the product of the other two. These medians follow whichever modes still carry the heat, so more scattering can raise them.", "Branches are counted from the lowest at each wavevector.", "The phonons' mesh has 594 wavevectors, and a listed mode's share of the heat is that of all its equivalent wavevectors together. The modes nearest Γ also stand for the longer waves that the mesh misses, so their shares, and those of the lowest frequencies, depend on the mesh.", "Tunnelling between branches is in the conductivity, and is left out of the shares of the heat and of the medians.", "An element's sites are numbered in the order in which the structure lists them.", "The heat capacity and the diffusivity too are the vibrations' alone.", "Wavevectors q are in the reciprocal axes of the conventional cell.", "The remaining notes are on the crystal's structure and ground state.", "In our tests on five chlorides and bromides, the gap in r²SCAN with a U was up to 1.5 eV too narrow. We have tested no fluoride, whose gap may be several eV too narrow.", "r²SCAN+U can choose the wrong magnetic order, or give one to a crystal that really has none."], "values": {"conductivity_W_per_m_K": 8.4, "conductivity_by_axis_W_per_m_K": {"a": 7.7, "b": 7.7, "c": 10}, "principal_conductivities_W_per_m_K": [7.1, 7.7, 10], "isotopically_pure_conductivity_W_per_m_K": 8.4, "conductivity_in_100_nm_grains_W_per_m_K": 5.9, "conductivity_by_axis_within_one_100_nm_grain_W_per_m_K": {"a": 5.4, "b": 5.3, "c": 7.3}, "frequency_below_which_heat_is_carried_in_100_nm_grains_cm-1": {"50%": 87, "90%": 259}, "percent_of_heat_by_the_lowest_three_branches_in_100_nm_grains": 74, "lattice_thermal_diffusivity_mm2_per_s": 2.9, "isochoric_heat_capacity_MJ_per_m3_K": 2.87, "heat_carriers": {"median_free_path_nm": 37, "median_speed_km_per_s": 3.3, "median_lifetime_ps": 9.0, "percent_of_heat_capacity_that_carries_half_the_heat": 1.2}, "frequency_below_which_heat_is_carried_cm-1": {"50%": 73, "90%": 197}, "percent_of_heat_by_frequency_cm-1": {"0 to 50": 27, "50 to 100": 45, "100 to 150": 14, "150 to 200": 4, "200 to 250": 2, "250 to 300": 2, "300 to 350": 1, "over 350": 4}, "percent_of_heat_by_branch": {"1": 34, "2": 29, "3": 19, "4": 2, "5": 1, "6": 1, "7 to 42": 14}, "modes_that_carry_the_most_heat": [{"branch": 3, "at": "q = (0, 1/11, 0)", "equivalent_wavevectors": 2, "frequency_cm-1": 33, "speed_km_per_s": 5.2, "lifetime_ps": 46, "percent_of_heat": 2.0}, {"branch": 1, "at": "q = (0, 0, 1/9)", "equivalent_wavevectors": 2, "frequency_cm-1": 20, "speed_km_per_s": 3.3, "lifetime_ps": 100, "percent_of_heat": 2.0}, {"branch": 3, "at": "q = (0, 0, 1/9)", "equivalent_wavevectors": 2, "frequency_cm-1": 38, "speed_km_per_s": 5.6, "lifetime_ps": 34, "percent_of_heat": 1.9}, {"branch": 3, "at": "q = (0, 1/11, 1/9)", "equivalent_wavevectors": 4, "frequency_cm-1": 61, "speed_km_per_s": 6.3, "lifetime_ps": 13, "percent_of_heat": 1.6}, {"branch": 2, "at": "q = (0, 1/11, 1/9)", "equivalent_wavevectors": 4, "frequency_cm-1": 27, "speed_km_per_s": 3.3, "lifetime_ps": 48, "percent_of_heat": 1.6}, {"branch": 1, "at": "q = (1/3, 1/11, 0)", "equivalent_wavevectors": 4, "frequency_cm-1": 36, "speed_km_per_s": 3.4, "lifetime_ps": 32, "percent_of_heat": 1.4}, {"branch": 2, "at": "q = (1/3, 1/11, 0)", "equivalent_wavevectors": 4, "frequency_cm-1": 37, "speed_km_per_s": 3.9, "lifetime_ps": 25, "percent_of_heat": 1.4}, {"branch": 1, "at": "q = (0, 1/11, 1/9)", "equivalent_wavevectors": 4, "frequency_cm-1": 23, "speed_km_per_s": 2.6, "lifetime_ps": 61, "percent_of_heat": 1.3}], "heat_capacity_weighted_anharmonic_linewidth_percent_of_frequency": 1.6, "cubic_forces_at_classical_thermal_displacements_percent_of_harmonic": 18, "four_phonon_percent_of_heat_carrying_phonons_scattering": 5, "tunnelling_percent_of_conductivity": 5}, "structure": {"cell": {"a": 12.613, "b": 4.823, "c": 5.559, "beta": 104.22}, "sites": [["V", "8f", 0.136, 0.2429, 0.281], ["O", "4e", 0, 0.1367, 0.25], ["F", "8f", 0.1136, 0.4162, 0.9532], ["F", "8f", 0.2022, 0.0826, 0.631]], "relaxed_in": "r²SCAN+U (U = 1 eV on V)", "starting_structure": "a calculated one from the Alexandria database"}, "ground_state": {"method": "r²SCAN+U", "program": "dft", "energy_above_hull_meV_per_atom": 68, "magnetic_order": "antiferromagnetic"}, "notes_on_the_results": {"notes": ["The direction of the lowest principal value lies 11° from the normal to b and c.", "The forces are those of the antiferromagnetic state that was calculated, at 0 K. Its spins or orbitals then have less symmetry than the crystal, so the fit averages the force constants over their domains, and misses the harmonic forces by 0.7%. Heat that the spins carry is left out, and so is their scattering of phonons. That scattering would lower the lattice's part, above all where the spins are disordered. In our test at 300 K, MnF₂, MnO and MnTe, and NiO and Fe₂O₃ with a U, came out at 0.7 to 1.4 times their measured conductivities, but Cr₂O₃ at 3.4 times.", "The conductivity would be 5% higher without four-phonon scattering, and 1% lower in the relaxation-time approximation.", "Our own correction for the longest sound waves, which phono3py's mesh samples poorly, gives 11% of the conductivity.", "The grains' walls are taken to scatter every phonon. The conductivity in grains includes 0.46 W/(m K) of tunnelling, which was calculated again with the walls' scattering added to the modes' widths. The values by axis within one grain include tunnelling.", "Tunnelling isn't calculated again for the mean values without four-phonon scattering and with one isotope of each element, but is held at 0.45 W/(m K).", "By the fitted force constants, the lowest optical mode at Γ is 120 cm⁻¹, with 62% of its kinetic energy on F (53% on F1) and 31% on V; and the lowest mode of the waves that double the cell, at the zone-boundary point q = (1, 0, 0), is 53 cm⁻¹, moving the atoms mostly along c, with 55% of its kinetic energy on V and 45% on F (23% on F1 and 22% on F2). A mode can be low because its atoms are heavy, so these shares needn't show which atom is held most loosely.", "A separate calculation of its harmonic spectrum, by frozen waves, found no imaginary mode at its own wavevectors."]}, "run_times": {"this_property": ["Drawing of randomly displaced supercells: 2 s on 4 vCPUs (AMD EPYC).", "r²SCAN+U single point, 54 runs (spin-polarised): from 52 s (84 atoms, 2×2×2 k-mesh) to 10 min (140 atoms, 12 k-points) on 16 vCPUs, summing to 3.1 h.", "PBEsol+U single point, 3 runs (28 atoms, spin-polarised): from 20 s (140 k-points) to 26 s (32 k-points) on 16 vCPUs (Intel Xeon), summing to 67 s.", "PBEsol+U search for the lowest filling of the orbitals (28 atoms, 12 k-points, spin-polarised, light settings): 93 s on 4 vCPUs (Intel Xeon).", "PBEsol+U relaxation (28 atoms, 32 k-points, spin-polarised, 6 steps): 29 s on 16 vCPUs (Intel Xeon).", "PBEsol+U single point with band energies, 2 runs (28 atoms, 140 k-points, spin-polarised): 31 s (bands at 141 k-points) and 45 s (bands at 39 k-points) on 16 vCPUs.", "PBEsol+U DFPT permittivity and Born charges with their ground state (28 atoms, 72 k-points, further k-points of its own for the field's response, spin-polarised): 2.6 min on 16 vCPUs (AMD EPYC).", "phono3py and FourPhonon, phonon Boltzmann transport with three-phonon scattering and randomly sampled four-phonon processes, after a fit of force constants to given forces (14 atoms, 594 three-phonon q-points): 6.0 min on 16 vCPUs (Intel Xeon).", "Together these used 53 vCPU-hours."]}}